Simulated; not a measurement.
{"material": "amorphous Al₄₆Ta₃₈Hf₁₆ oxide", "nominal_atomic_percent": {"Al": 15.54, "Hf": 5.41, "O": 66.22, "Ta": 12.84}, "how_its_cells_were_made": "The learned potential PET-MAD-S 1.6 cooled 6 melts of about 99 atoms (starting temperature 4000 to 4500 K) at 87 to 98 K/ps, with its pressure corrected to DFT's, to 45% of their starting temperature, and then to 300 K in a few ps. VASP, in r²SCAN+rVV10 without spin, then relaxed each glass's atoms and volume at 0 K. Springs kept the hot anions from pairing. So fast a quench leaves more disorder than a real glass has, and the composition may really crystallise or unmix.", "cell": "Number 1 of 6. One cell's values scatter about the glass's.", "atoms_in_the_cell": {"Al": 15, "Hf": 5, "O": 65, "Ta": 13}, "structure": {"method": "A learned potential's quench, last relaxed in r²SCAN+rVV10 by our DFT code.", "cubic_cell_side_angstrom": 10.65, "positions_angstrom": {"Al": [[5.89, 5.39, 4.71], [7.6, 5.95, 6.78], [5.81, 7.67, 8.17], [4.37, 2.99, 2.85], [4.23, 8.16, 5.21], [5.07, 4.68, 7.98], [3.28, 9.69, 9.35], [8.03, 0.76, 4.02], [5.77, 2.23, 4.92], [8.89, 10.04, 6.38], [2.89, 0.34, 6.16], [5.19, 10.33, 3.58], [8.65, 7.44, 4.28], [8.95, 2.49, 5.75], [8.99, 4.7, 0.45]], "Hf": [[2.76, 5.83, 3.92], [6.58, 10.13, 10.54], [9.05, 7.6, 0.38], [0.15, 2.96, 9.21], [2.14, 4.26, 0.83]], "O": [[3.59, 10.59, 7.77], [9.24, 0.77, 5.34], [3.0, 8.57, 0.39], [5.37, 9.12, 9.12], [1.18, 4.59, 2.74], [6.05, 3.6, 8.98], [7.49, 1.35, 0.16], [8.3, 2.44, 7.41], [9.81, 3.64, 4.71], [2.47, 7.71, 5.06], [7.46, 6.36, 5.04], [1.41, 10.11, 5.98], [6.22, 0.74, 8.84], [5.82, 9.87, 1.77], [4.44, 6.35, 4.93], [4.84, 1.43, 3.59], [0.51, 2.52, 7.27], [8.63, 9.68, 10.29], [0.62, 8.92, 3.51], [10.1, 6.42, 4.18], [1.96, 2.6, 10.06], [9.29, 5.96, 9.83], [7.04, 8.07, 0.39], [7.2, 5.15, 0.43], [2.48, 10.42, 2.14], [3.93, 0.36, 10.49], [0.03, 8.76, 0.9], [4.94, 8.49, 3.55], [6.1, 5.95, 2.85], [5.49, 1.47, 6.44], [3.0, 2.48, 1.78], [1.8, 4.78, 5.34], [2.92, 8.02, 8.69], [2.25, 7.1, 2.51], [9.02, 3.48, 1.98], [1.82, 6.1, 10.6], [9.93, 1.19, 9.77], [4.85, 6.95, 0.92], [5.69, 3.22, 1.69], [10.33, 7.98, 9.24], [0.94, 4.8, 8.28], [0.44, 1.32, 1.3], [5.21, 8.4, 6.67], [2.71, 2.03, 5.75], [6.74, 10.37, 4.4], [3.98, 4.79, 10.56], [8.77, 3.3, 9.96], [7.49, 2.37, 4.64], [7.95, 8.0, 2.77], [4.88, 6.29, 8.72], [7.43, 7.18, 7.95], [8.68, 0.68, 2.43], [10.06, 10.13, 7.67], [7.35, 9.94, 7.1], [5.13, 3.78, 4.39], [1.56, 10.4, 9.81], [9.17, 5.28, 7.13], [3.68, 4.73, 2.49], [0.45, 7.31, 6.83], [9.32, 8.67, 5.36], [6.15, 4.94, 6.58], [9.4, 5.98, 1.71], [3.53, 3.99, 7.61], [4.13, 10.08, 5.24], [0.16, 4.08, 0.29]], "Ta": [[3.42, 6.89, 10.1], [9.28, 1.77, 1.09], [5.55, 10.4, 7.15], [10.37, 9.91, 9.43], [6.14, 7.86, 2.14], [0.77, 8.53, 5.36], [2.04, 3.51, 6.64], [7.32, 2.33, 9.0], [2.41, 1.05, 0.68], [10.07, 4.78, 3.25], [10.38, 6.22, 8.18], [1.63, 8.74, 1.88], [5.54, 4.96, 1.14]]}}, "density": {"method": "The volume that VASP's r²SCAN+rVV10 gave after the learned potential's quench.", "known_error": "It was 4% from the measured density (root mean square) in 45 oxide glasses and dense films.", "g_per_cm3": 6.45}, "thermal_conductivity": {"method": "Calculated by the harmonic theory of Allen and Feldman, in r²SCAN+rVV10 without spin, by our plane-wave PAW DFT code. That relaxed the cell's atoms again at its volume, to 0.003 eV/Å, and found its force constants by perturbation theory, at 500 eV and Γ. They were interpolated to 4×4×4 wavevectors, with the long-ranged forces of the Born charges. A mode's diffusivity sums its couplings to the others by the heat flux, and we gave that sum's delta function a Gaussian's standard deviation of 1.3 meV, which is four spacings of the lower half of the modes. The modes have Bose–Einstein statistics, and the structure is frozen at every temperature. Anharmonicity, the long free paths of sound waves, any electrons' heat and a film's interfaces are left out.", "known_error": "It usually reads low, and it failed its check on films. For about 55 bulk oxide glasses at room temperature, it gave a median 0.8 of the measured value, and 0.65 to 1.1 for eight in ten. About a quarter of those were measured as diffusivities, which we multiplied by our own heat capacities. For 19 oxide and nitride films the median was 0.8 too, but that range was 0.5 to 1.6, and it predicted the changes between one laboratory's films no better than assuming none. In–Zn and In–Ga–Zn oxides read 0.45 to 0.75, and no oxide of Hf or Zr could be checked. Other temperatures are nearly unchecked, and the cold values can be much lower still, as Si₃N₄'s was at 100 K.", "cautions": ["Some of these results are doubtful; see the notes after them."], "at_300_k_w_per_m_k": 0.838, "along_x_y_and_z_at_300_k_w_per_m_k": [0.793, 0.88, 0.839], "by_temperature_w_per_m_k": {"100 K": 0.401, "150 K": 0.557, "200 K": 0.677, "250 K": 0.769, "300 K": 0.838, "400 K": 0.929, "500 K": 0.983, "600 K": 1.02}, "notes_on_the_results": {"cautions": ["In this cell, some interpolated modes away from Γ are imaginary, and are left out.", "In this cell, halving or doubling the Gaussian changes the value at 100 K by 15%."]}}, "dielectric_response": {"method": "Perturbation theory in r²SCAN+rVV10 by our DFT code, on a shifted 2×2×2 mesh, with the ions' part from the harmonic modes at Γ. One soft mode can dominate that part in a cell.", "known_error": "These weren't themselves checked against measurements. In 356 oxide cells both constants were a median 2% above those of a method in VASP, whose static constant erred by about 25% against measured oxides. That one was 1.6 to 1.8 times too high for five of nine films with much La or Zr, and only 0.4 to 0.6 of the four highest measured constants, those of Nb₂O₅, SrTa₂O₆, LaLuO₃ and a bismuth borate.", "electronic_dielectric_constant": 3.68, "static_dielectric_constant": 16.6, "mean_born_charges_e": {"Al": 3.06, "Hf": 4.88, "O": -2.17, "Ta": 5.45}}, "run_times": ["r²SCAN+rVV10 relaxation, perturbation theory with a field and Allen–Feldman sums in our DFT code (98 atoms): 433 s on 16 vCPUs (AMD EPYC)."]}